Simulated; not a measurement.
{"subject": "Diffusion of one Rh adatom on two layers of pseudomorphic Rh on Cu(111)", "series": ["Adatoms on two layers of pseudomorphic Rh on Cu(111), in which the adatom changes", "Rh adatoms on Cu(111), with a pseudomorphic cap beneath them, in which the cap changes"], "method": {"r²SCAN+rVV10": "Plane-wave PAW in the DFT code, with a cutoff of 450 eV (the middle of a smooth one), 3 × 3 k-points centred on Γ, Gaussian smearing of 0.15 eV extrapolated to zero, and a dipole correction. Spin is collinear, with a free moment. Each site and saddle is converged to 0.03 eV/Å on DFT's own forces, and each saddle's DFT curvature along its path is negative or nearly zero, unless a doubt says otherwise. Forces had an SCF tolerance of 1e-6 eV an atom, which is looser than the default. Each energy had the default, and the program's search for lower electronic states. In a magnetic slab that search keeps the order of the slab's moments.", "PBEsol": "Converged in the same way at its own lattice constant (+0.1%), with a cutoff of 420 eV. r²SCAN+rVV10's points didn't give its barriers, so it had a search of its own, from those paths.", "RPBE": "Converged in the same way at its own lattice constant (+3.2%), with a cutoff of 420 eV. r²SCAN+rVV10's points didn't give its barriers, so it had a search of its own, from those paths.", "search": "The learned potential PET-MAD-S v1.6.0, corrected to this case's 318 r²SCAN+rVV10 points, proposed the structures. From 10 unlike places it found 36 sites and traced 73 paths between sites, and 18 exchanges with one surface atom, of which DFT followed the lowest if it came within about 0.6 eV of the hops. Every energy here is DFT's, but which sites a saddle joins, and the stability of each point in other directions, rest on that corrected potential.", "left_out": "The energies have no zero-point or thermal part, and no spin–orbit coupling. The cell is neutral, and the surface has no defects but those named."}, "known_errors": ["No measurement on a strained, capped, alloyed or partly covered metal was compared. Against 87 measured barriers on flat faces, mostly of metals, r²SCAN+rVV10's median error is 26% (0.08 eV), more often too high than too low, which misses our mark of 20%. Between cases that share an adatom or a substrate and differ by over 0.1 eV, it has the right order in 169 of 186 pairs, with a mean error of 47% of the mean difference. The measurements have errors too, and those of different laboratories sometimes differ severalfold. On the 67 that all three have, the median errors are 25% in r²SCAN+rVV10, 26% in PBEsol and 19% in RPBE.", "Against 26 measured adsorption energies of metal atoms, nearly all on metals, r²SCAN+rVV10's median error is 26% (0.53 eV; always guessing the measured median gives 15%), and it binds too strongly in 21. That misses our mark of 10%.", "A harder search from other starts, begun on another potential, was made for 24 random cases of this sort. It changed none of 31 barriers by over 0.03 eV, and 2 more had a value in only one of the searches. Rearranged structures are only met by chance, and it met one over 0.1 eV below the usual search's lowest in 1 of those cases. In one its lowest site was 1.6 eV (20%) higher.", "In 15 random cases on flat metals, two more layers with a finer k-mesh and more vacuum changed barriers by a mean of 0.01 eV (2% of their mean size) and at most 0.03 eV, and adsorption energies by a mean of 0.04 eV (1% or less of their mean size) and at most 0.14 eV. In 1 case the larger cell gave no barrier. In one more the two cells' lowest sites were unlike structures, 2.8 eV apart.", "In 11 random cases on flat metals, a wider cell changed barriers by a mean of 0.01 eV (3% of their mean size) and at most 0.07 eV, and adsorption energies by a mean of 0.04 eV (1% of their mean size) and at most 0.11 eV. In one more the two cells' lowest sites were unlike structures, 1.1 eV apart."], "meanings": "An adsorption energy is from the clean slab and the free atom, and is negative where the atom binds. A barrier for hopping is the highest saddle on the lowest route that was found from the adatom's lowest site to a copy of it, less that site's energy. A structure counts as rearranged, and not as a site, if an atom of the slab has left its place, or if the adatom lies over 2 Å below where it would touch the slab from above (by covalent radii). In an exchange the adatom takes a surface atom's place, and that atom becomes the adatom. Its barrier also counts from the lowest site.", "doubts": ["Some of these results are doubtful; see the notes after them."], "energies_eV": {"barrier for hopping, in the easiest direction": {"RPBE": 0.117}, "barrier for hopping, in any other direction": {"r²SCAN+rVV10": 0.353, "RPBE": 0.117}, "barrier for exchange with a surface atom": {"r²SCAN+rVV10": 0.742, "PBEsol": 0.897}, "adsorption energy": {"r²SCAN+rVV10": -4.984, "PBEsol": -5.545, "RPBE": -3.688}}, "not_found": ["The barrier for hopping in the easiest direction isn't given in r²SCAN+rVV10, as r²SCAN+rVV10's lowest route is at its top mostly a shift of the whole reconstructed layer, and not a move of the adatom. That route's top lies 0.24 eV above the site.", "The barrier for hopping in the easiest direction isn't given in PBEsol, as PBEsol's lowest route is at its top mostly a shift of the whole reconstructed layer, and not a move of the adatom. That route's top lies 0.48 eV above the site.", "The barrier for hopping in any other direction isn't given in PBEsol, as PBEsol's lowest route is at its top mostly a shift of the whole reconstructed layer, and not a move of the adatom. That route's top lies 0.48 eV above the site."], "agreement_between_methods": ["The adsorption energy spans 1.857 eV among these 3 methods, or 39% of their mean size.", "They agree on the sign of each energy that more than one of them gives."], "rates_per_second": {"about": "At 25, 100, 250 and 400 °C, for crossing one copy of that saddle from the site that its barrier counts from, by transition-state theory with no tunnelling or recrossing. The prefactors haven't been checked against measurements, and an error of 0.1 eV in a barrier changes a rate 49-fold at 25 °C and 5.6-fold at 400 °C.", "hopping, in the easiest direction": {"prefactor": "6.2e12, 7.8e12, 1.1e13, 1.4e13 (assumed to be kT/h, so these rates may be tenfold off or more)", "note": "The barrier is under 3 kT from 250 °C in RPBE. The motion is then no longer by separate hops, and the rate is only a scale.", "RPBE": "6.5e10, 2.0e11, 8.1e11, 1.9e12"}, "hopping, in any other direction": {"prefactor": "6.2e12, 7.8e12, 1.1e13, 1.4e13 (assumed to be kT/h, so these rates may be tenfold off or more)", "note": "The barrier is under 3 kT from 250 °C in RPBE. The motion is then no longer by separate hops, and the rate is only a scale.", "r²SCAN+rVV10": "6.7e6, 1.3e8, 4.3e9, 3.2e10", "RPBE": "6.5e10, 2.0e11, 8.1e11, 1.9e12", "fastest_over_slowest": "9.8e3, 1.5e3, 1.9e2, 58"}, "exchange with a surface atom": {"prefactor": "6.2e12, 7.8e12, 1.1e13, 1.4e13 (assumed to be kT/h, so these rates may be tenfold off or more)", "r²SCAN+rVV10": "1.8e0, 7.4e2, 7.8e5, 3.9e7", "PBEsol": "4.3e-3, 6.0e0, 2.5e4, 2.7e6", "fastest_over_slowest": "4.2e2, 1.2e2, 31, 14"}}, "routes_in_r²SCAN+rVV10": {"barrier for hopping, in any other direction": "On the corrected potential the route has 2 moves, of 2.5 and 2.5 Å, and advances by (-3.8, -2.2) Å.", "barrier for exchange with a surface atom": "On the corrected potential the Rh atom that is pushed out ends 2.2 Å from where the adatom was."}, "sites_and_saddles_in_r²SCAN+rVV10": {"lowest site": {"nearest_neighbours_A": "3 Rh at 2.52, 1 Rh at 2.91, 2 Rh at 2.92", "height_over_the_clean_slab's_outermost_atom_A": 1.64, "most_displaced_atom_of_the_slab": "Rh, by 1.21 Å, with its neighbours 1 Rh at 2.58, 2 Rh at 2.60, 2 Rh at 2.62, 2 Rh at 2.65, 2 Rh at 2.70, 1 Cu at 2.76, 2 Rh at 2.95 Å", "adatom's_Bader_charge_e": -0.03, "adatom's_Hirshfeld_moment_muB": 0.59, "cell's_moment_muB": 2.66, "atoms_around_the_adatom_A": "Rh 0.00 0.00 0.00; Rh 0.01 -1.46 -2.06; Rh -1.26 0.73 -2.06; Rh 1.27 0.73 -2.05; Rh -2.35 -1.36 -1.04; Rh 2.36 -1.36 -1.04; Rh 0.00 2.73 -1.04"}, "saddle of the hop in the easiest direction, whose barrier isn't given": {"energy_over_the_lowest_site_eV": 0.238, "nearest_neighbours_A": "1 Rh at 2.46, 1 Rh at 2.56, 1 Rh at 2.64, 1 Rh at 2.68, 1 Rh at 2.70", "height_over_the_clean_slab's_outermost_atom_A": 1.44, "most_displaced_atom_of_the_slab": "Rh, by 0.88 Å", "adatom's_Bader_charge_e": -0.01, "adatom's_Hirshfeld_moment_muB": 0.46, "cell's_moment_muB": 5.78, "adatom's_rough_share_of_the_motion_along_the_path": 0.14, "atoms_around_the_adatom_A": "Rh 0.00 0.00 0.00; Rh 1.19 -0.03 -2.15; Rh -1.88 -0.29 -1.72; Rh -0.47 1.87 -1.81; Rh -0.40 -2.31 -1.30; Rh 1.88 1.85 -0.56; Rh 3.20 -0.35 -0.70; Rh 2.06 -2.40 -1.91; Rh -3.10 1.93 -1.73; Rh -3.08 -2.47 -1.14; Rh -0.68 -1.14 -3.89; Rh 0.61 4.02 -0.74"}, "saddle of the hop in another direction": {"energy_over_the_lowest_site_eV": 0.353, "nearest_neighbours_A": "1 Rh at 2.42, 1 Rh at 2.50, 1 Rh at 2.70, 1 Rh at 2.75, 1 Rh at 2.76", "height_over_the_clean_slab's_outermost_atom_A": 1.35, "most_displaced_atom_of_the_slab": "Rh, by 1.39 Å, with its neighbours 1 Rh at 2.52, 1 Rh at 2.53, 2 Rh at 2.60, 1 Rh at 2.63, 2 Rh at 2.69 Å", "adatom's_Bader_charge_e": -0.01, "adatom's_Hirshfeld_moment_muB": 0.52, "cell's_moment_muB": 7.05, "adatom's_rough_share_of_the_motion_along_the_path": 0.27, "atoms_around_the_adatom_A": "Rh 0.00 0.00 0.00; Rh -0.72 0.95 -2.11; Rh 1.12 -1.69 -1.46; Rh -1.40 -1.53 -1.74; Rh -2.64 0.51 -0.55; Rh 2.26 0.56 -1.48; Rh -1.30 2.73 -0.42; Rh 1.04 2.75 -1.75; Rh 1.33 -0.32 -3.82"}, "saddle of the exchange": {"energy_over_the_lowest_site_eV": 0.742, "nearest_neighbours_A": "1 Rh at 2.44, 2 Rh at 2.47, 1 Rh at 2.63, 1 Rh at 2.66", "height_over_the_clean_slab's_outermost_atom_A": 1.37, "most_displaced_atom_of_the_slab": "Rh, by 2.63 Å, with its neighbours 1 Rh at 2.44, 1 Rh at 2.48, 1 Rh at 2.49, 1 Rh at 2.63 Å", "adatom's_Bader_charge_e": -0.01, "adatom's_Hirshfeld_moment_muB": 0.65, "cell's_moment_muB": 5.16, "adatom's_rough_share_of_the_motion_along_the_path": 0.36, "atoms_around_the_adatom_A": "Rh 0.00 0.00 0.00; Rh 0.36 -2.39 0.33; Rh -1.23 0.99 -1.90; Rh 1.28 0.97 -1.88; Rh -2.30 -1.06 -0.72; Rh 2.37 -1.02 -0.66; Rh 0.04 3.10 -1.10; Rh -1.14 -1.60 -3.10; Rh -1.21 -3.34 -1.33; Rh 1.37 -3.14 -1.81; Rh 0.02 0.44 -4.15"}, "other site 1": {"energy_over_the_lowest_site_eV": 0.0, "nearest_neighbours_A": "3 Rh at 2.52, 1 Rh at 2.90, 2 Rh at 2.92", "height_over_the_clean_slab's_outermost_atom_A": 1.64, "most_displaced_atom_of_the_slab": "Rh, by 1.23 Å, with its neighbours 1 Rh at 2.58, 2 Rh at 2.60, 2 Rh at 2.62, 2 Rh at 2.65, 2 Rh at 2.70, 1 Cu at 2.76, 2 Rh at 2.95 Å", "adatom's_Bader_charge_e": -0.03, "adatom's_Hirshfeld_moment_muB": 0.6, "cell's_moment_muB": 2.74, "atoms_around_the_adatom_A": "Rh 0.00 0.00 0.00; Rh 0.01 -1.46 -2.06; Rh -1.26 0.74 -2.06; Rh 1.27 0.73 -2.05; Rh -2.35 -1.36 -1.03; Rh 0.01 2.73 -1.03; Rh 2.37 -1.36 -1.03"}, "other site 2": {"energy_over_the_lowest_site_eV": 0.057, "nearest_neighbours_A": "1 Rh at 2.43, 1 Rh at 2.52, 1 Rh at 2.61, 1 Rh at 2.71, 1 Rh at 2.78, 1 Rh at 2.79, 1 Rh at 2.84", "height_over_the_clean_slab's_outermost_atom_A": 1.01, "most_displaced_atom_of_the_slab": "Rh, by 1.35 Å, with its neighbours 1 Rh at 2.43, 1 Rh at 2.48, 2 Rh at 2.50, 1 Rh at 2.51, 1 Rh at 2.53, 1 Rh at 2.61, 1 Rh at 2.66, 1 Rh at 2.73, 2 Rh at 2.77 Å", "adatom's_Bader_charge_e": -0.03, "adatom's_Hirshfeld_moment_muB": 0.24, "cell's_moment_muB": 5.85, "atoms_around_the_adatom_A": "Rh 0.00 0.00 0.00; Rh 1.35 0.93 -1.80; Rh -2.27 0.24 -1.08; Rh -1.06 -1.99 -1.30; Rh 1.51 -1.77 -1.39; Rh 2.78 0.10 0.09; Rh -0.82 2.30 -1.36; Rh 1.48 2.41 0.18; Rh -1.26 -0.64 -3.57; Rh 1.33 -0.62 -3.80; Rh 0.04 1.58 -3.84; Rh -3.57 -2.03 -0.82"}, "other site 3": {"energy_over_the_lowest_site_eV": 0.059, "nearest_neighbours_A": "1 Rh at 2.48, 1 Rh at 2.51, 1 Rh at 2.65, 1 Rh at 2.67, 1 Rh at 2.68, 1 Rh at 2.77, 1 Rh at 2.83", "height_over_the_clean_slab's_outermost_atom_A": 1.19, "most_displaced_atom_of_the_slab": "Rh, by 1.18 Å, with its neighbours 1 Rh at 2.50, 1 Rh at 2.51, 1 Rh at 2.62, 1 Rh at 2.64, 1 Rh at 2.65, 1 Rh at 2.71, 1 Rh at 2.78, 1 Rh at 2.82 Å", "adatom's_Bader_charge_e": -0.05, "adatom's_Hirshfeld_moment_muB": 0.12, "cell's_moment_muB": 5.66, "atoms_around_the_adatom_A": "Rh 0.00 0.00 0.00; Rh 1.35 0.65 -1.98; Rh -1.15 -2.16 -0.59; Rh 1.35 2.28 -0.08; Rh -2.46 0.09 -1.03; Rh -0.86 2.05 -1.51; Rh 1.25 -1.93 -1.54; Rh 2.83 -0.07 -0.18; Rh -0.89 -0.72 -2.86"}}, "in_the_other_searches": {"PBEsol": {"lowest site": {"nearest_neighbours_A": "2 Rh at 2.49, 1 Rh at 2.55, 1 Rh at 2.61", "size_of_the_adatom's_moment_muB": 0.0}, "saddle of the easiest hop": {"nearest_neighbours_A": "1 Rh at 2.43, 1 Rh at 2.58, 1 Rh at 2.61, 1 Rh at 2.67, 1 Rh at 2.81", "size_of_the_adatom's_moment_muB": 0.0}}, "RPBE": {"lowest site": {"place": "0.3 Å from an hcp hollow (above an atom of the second layer)", "nearest_neighbours_A": "3 Rh at 2.51", "size_of_the_adatom's_moment_muB": 0.0}, "saddle of the easiest hop": {"place": "0.4 Å from a bridge", "nearest_neighbours_A": "2 Rh at 2.47, 1 Rh at 2.84, 1 Rh at 2.95", "size_of_the_adatom's_moment_muB": 0.39}}}, "clean_surface": {"work_function_eV": {"r²SCAN+rVV10": 5.29, "PBEsol": 5.4, "RPBE": 5.06}, "top_layer's_d_band_centre_from_the_Fermi_level_eV": {"r²SCAN+rVV10": {"Rh": -2.21}}, "largest_Hirshfeld_moment_of_an_atom_muB": {"r²SCAN+rVV10": 0.21, "PBEsol": 0.0, "RPBE": 0.0}}, "free_atom": {"moment_muB": {"r²SCAN+rVV10": 3.0, "PBEsol": 3.0, "RPBE": 3.0}}, "notes_on_the_results": {"doubts": ["The separate search in RPBE gave a lower barrier for hopping in any other direction. Its saddle isn't quite r²SCAN+rVV10's, so the difference may be a missed path's, and not the functional's.", "At the saddle of the hop in the easiest direction an atom far from the adatom has moved by 0.9 Å, so its energy probably depends on the cell's size.", "At the saddle of the hop in another direction an atom far from the adatom has moved by 0.6 Å, so its energy probably depends on the cell's size.", "At the saddle of the exchange an atom far from the adatom has moved by 1.1 Å, so its energy probably depends on the cell's size.", "At the other site 2 an atom far from the adatom has moved by 0.6 Å, so its energy probably depends on the cell's size.", "At the other site 3 an atom far from the adatom has moved by 0.6 Å, so its energy probably depends on the cell's size.", "The clean slab is magnetic in r²SCAN+rVV10 (up to 0.21 μB on an atom), but not in PBEsol and RPBE. That magnetism may be an error of the functional, which its values then carry."]}, "run_times": ["r²SCAN+rVV10 relaxation of a bulk metal in the DFT code (1 atoms): 8 s on 8 vCPUs (AMD EPYC).", "r²SCAN+rVV10 relaxation of a clean slab (80 atoms): 846 s on 16 vCPUs (AMD EPYC).", "search for sites and paths on the learned potential PET-MAD-S v1.6.0 (81 atoms): 4,921 s on 8 vCPUs (AMD EPYC).", "r²SCAN+rVV10 single points that steer the search in the DFT code, 56 runs (81 atoms): 214 to 2,414 s each on 16 vCPUs (AMD EPYC, AMD EPYC 9755, Intel Xeon, Intel Xeon 6975P-C, Intel Xeon Platinum 8488C).", "search for sites and paths on the learned potential PET-MAD-S v1.6.0, corrected to the DFT points so far, 31 runs (81 atoms): 1,015 to 14,032 s each on 16 vCPUs (AMD EPYC, Intel Xeon).", "r²SCAN+rVV10 points that settle a minimum, and its search for lower states, in the DFT code, 11 runs (81 atoms): 692 to 4,187 s each on 16 vCPUs (AMD EPYC, Intel Xeon, Intel Xeon 6975P-C).", "r²SCAN+rVV10 points that settle a saddle, and its search for lower states, in the DFT code, 22 runs (81 atoms): 957 to 6,683 s each on 16 vCPUs (AMD EPYC, Intel Xeon, Intel Xeon 6975P-C).", "r²SCAN+rVV10 single points that steer the search in the DFT code, 14 runs (81 atoms): 15 to 40 s each on one H100.", "r²SCAN+rVV10 points that settle a minimum, and its search for lower states, in the DFT code, 5 runs (81 atoms): 49 to 158 s each on one H100.", "r²SCAN+rVV10 points that settle a saddle, and its search for lower states, in the DFT code, 13 runs (81 atoms): 69 to 143 s each on one H100.", "r²SCAN+rVV10 single point of a clean slab, with the search for lower states, in the DFT code (80 atoms): 1,785 s on 16 vCPUs (AMD EPYC).", "r²SCAN+rVV10 states of a free atom in the DFT code (1 atoms): 35 s on 8 vCPUs (AMD EPYC).", "PBEsol relaxation of a bulk metal in the DFT code (1 atoms): 7 s on 8 vCPUs (AMD EPYC).", "PBEsol relaxation of a clean slab, 2 runs (80 atoms): 59 to 263 s each on 16 vCPUs (AMD EPYC).", "PBEsol single point of a clean slab, with the search for lower states, in the DFT code (80 atoms): 543 s on 16 vCPUs (Intel Xeon).", "PBEsol states of a free atom in the DFT code (1 atoms): 15 s on 8 vCPUs (AMD EPYC).", "PBEsol points that settle a saddle, and its search for lower states, in the DFT code, 13 runs (81 atoms): 44 to 122 s each on one H100.", "PBEsol points that settle a minimum, and its search for lower states, in the DFT code, 7 runs (81 atoms): 51 to 79 s each on one H100.", "PBEsol single points that steer the search in the DFT code, 16 runs (81 atoms): 15 to 21 s each on one H100.", "RPBE relaxation of a bulk metal in the DFT code (1 atoms): 6 s on 8 vCPUs (AMD EPYC).", "RPBE relaxation of a clean slab, 2 runs (80 atoms): 54 to 247 s each on 16 vCPUs (AMD EPYC).", "RPBE single point of a clean slab, with the search for lower states, in the DFT code (80 atoms): 474 s on 16 vCPUs (Intel Xeon).", "RPBE states of a free atom in the DFT code (1 atoms): 13 s on 8 vCPUs (AMD EPYC).", "RPBE points that settle a saddle, and its search for lower states, in the DFT code, 9 runs (81 atoms): 54 to 149 s each on one H100.", "RPBE points that settle a minimum, and its search for lower states, in the DFT code, 6 runs (81 atoms): 45 to 111 s each on one H100.", "RPBE single points that steer the search in the DFT code, 4 runs (81 atoms): 12 to 16 s each on one H100.", "search for sites and paths on the learned potential PET-MAD-S v1.6.0, corrected to the DFT points so far, 5 runs (81 atoms): 149 to 2,328 s each on 8 vCPUs (AMD EPYC, Intel Xeon).", "r²SCAN+rVV10 relaxation of a clean slab (80 atoms): 19 s on one H100.", "r²SCAN+rVV10 single point of a clean slab, with the search for lower states, in the DFT code (80 atoms): 50 s on one H100.", "PBEsol relaxation of a clean slab (80 atoms): 12 s on one H100.", "PBEsol single point of a clean slab, with the search for lower states, in the DFT code (80 atoms): 28 s on one H100.", "RPBE relaxation of a clean slab (80 atoms): 15 s on one H100.", "RPBE single point of a clean slab, with the search for lower states, in the DFT code (80 atoms): 22 s on one H100."]}